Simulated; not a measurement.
{"formula": "YCoGa5", "space_group": "P4/mmm", "property": "phonon-limited electrical resistivity", "method": {"name": "Harmonic phonons and their coupling to the electrons by linear response in r²SCAN, without spin–orbit coupling, and then the Boltzmann equation, whose result our own script scales to the converged plasma energy", "program": "dft", "known_error": "In our tests it gave 0.35 to 1.6 times the measured resistivities of 37 compounds, and typically 0.85 times."}, "notes": ["The mesh of phonons stands for a supercell 13 Å wide. The electrons' smearing of 0.4 eV, with which the phonons were calculated, can hide a weak charge-density wave. For the sums over the Fermi surface, the phonons and their coupling were interpolated onto a much denser mesh.", "The resistivity that is given without an axis is the inverse of the conductivity's mean over directions, the mean free path is a mean too, and the plasma energy a root mean square.", "In our tests on 20 superconductors, λ in r²SCAN was typically 1.5 times the value inferred from experiment."], "caution": "Some of these results are doubtful; see the notes after them.", "structure": {"cell": {"a": 4.186, "c": 6.761}, "sites": [["Y", "1a", 0, 0, 0], ["Co", "1b", 0, 0, 0.5], ["Ga", "1c", 0.5, 0.5, 0], ["Ga", "4i", 0, 0.5, 0.3123]], "relaxed_in": "r²SCAN", "starting_structure": "a calculated one from the Materials Project"}, "values": {"resistivity_300K_microohm_cm": 15, "resistivity_by_axis_300K_microohm_cm": {"a": 12, "c": 25}, "resistivity_rise_300K_percent_per_K": 0.36, "resistivity_77K_microohm_cm": 2.4, "resistivity_of_8nm_wire_along_best_of_three_axes_300K_microohm_cm": 25, "current_weighted_mean_free_path_300K_nm": 12, "drude_lifetime_300K_fs": 15, "electronic_thermal_conductivity_by_wiedemann_franz_300K_W_per_m_K": 50, "plasma_energy_eV": 4.8, "plasma_energy_by_axis_eV": {"a": 5.2, "c": 3.7}, "root_mean_square_fermi_speed_1e6_m_per_s": 0.75, "states_of_both_spins_at_fermi_level_per_eV_per_atom": 0.26, "electron_phonon_coupling_lambda": 0.29, "transport_electron_phonon_coupling": 0.29, "phonon_energy_below_which_half_of_the_transport_coupling_lies_meV": 16, "phonon_energy_below_which_half_of_the_resistivity_at_77K_lies_meV": 13}, "ground_state": {"method": "r²SCAN", "program": "dft", "energy_above_hull_meV_per_atom": 0, "magnetic_order": "none"}, "notes_on_the_results": {"notes": ["In μΩ cm, the resistivity is 1207 times the transport coupling, λ_tr, over the square of the plasma energy in eV, times 0.96 for how fully 300 K excites the phonons, and times 0.98 for the rest: the current favours the states that scatter least, and the bands change within kT of the Fermi level. The rise with temperature and the value at 77 K are by Ziman's formula, which at 77 K lay 10 to 80% above the full Boltzmann equation in our tests.", "The wire is a square one along a, the best of three directions at right angles, whose walls scatter every electron diffusely. Wires in other directions may differ: in our two tests on cubic metals, they gave up to 7% more in NiAl, and about twice as much in ReO₃.", "The mean free path isn't scaled to the converged plasma energy, and its convergence with the mesh for the Fermi surface wasn't checked. With an eighth of the points on the mesh for the Fermi surface, the resistivity comes out 3% lower, and changes by up to 3% along single directions, and the wire's differs by 2%. The full mesh's density of states is within 3% of the converged one. The phonons' own mesh wasn't refined. At q = (0.5, 0, 0), q = (0.5, 0, 0.5), q = (0.5, 0.5, 0) and q = (0.5, 0.5, 0.5) in the reciprocal axes of the cell that is given, where a distortion would double the primitive cell, the phonons are merely interpolated, so an instability there could be missed."]}, "run_times": {"this_property": ["r²SCAN single point, 2 runs (7 atoms): 8 s (72 k-points) and 11 s (720 k-points) on 4 vCPUs (AMD EPYC).", "r²SCAN relaxation (7 atoms, 384 k-points, 4 steps): 15 s on 4 vCPUs (AMD EPYC).", "r²SCAN DFPT electron–phonon coupling with its ground state, Boltzmann resistivity and Eliashberg equations (7 atoms, 486 k-points, 18-point q-mesh, 9,216-point fine k- and q-mesh): 30 min on 60 vCPUs (AMD EPYC).", "Together these used 30 vCPU-hours."]}}